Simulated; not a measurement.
{"formula": "MgNiNpO6", "space_group": "C2/c", "property": "Bader charges", "method": {"name": "r²SCAN+U (U = 2.4 eV on Ni and 1 eV on Np), with Bader's analysis of the density", "program": "our DFT code", "known_error": "In our tests on over 100 crystals, our DFT code's and VASP's mean charges of an element differed by 0.01 e in the median, and by about 0.3 e at most, in perchlorates, where our DFT code's match a calculation with all the electrons."}, "notes": ["A Bader charge is not an oxidation state: in a salt it's usually smaller, and in an alloy it also counts how the atoms share the space.", "Our own script averages the atoms' charges, and gives any maximum of the density on a bond between two like atoms of a non-metal or metalloid to those atoms.", "The values leave out spin–orbit coupling.", "The remaining notes are on the crystal's structure and ground state.", "In our tests on oxides, the gap in r²SCAN with a U missed measured ones by 0.5 eV on average, and was about as often too wide as too narrow.", "With spin–orbit coupling a gap in r²SCAN+U is usually too narrow, so it needn't be nearer the real one than the gap without.", "r²SCAN+U can choose the wrong magnetic order, or give one to a crystal that really has none."], "caution": "The crystal's structure or ground state is in some doubt; see the notes after the results.", "structure": {"cell": {"a": 5.239, "b": 8.61, "c": 9.098, "beta": 91.69}, "sites": [["Mg", "4a", 0, 0, 0], ["Ni", "4e", 0, 0.3258, 0.25], ["Np", "4e", 0, 0.6653, 0.25], ["O", "8f", 0.1479, 0.489, 0.3678], ["O", "8f", 0.1607, 0.1709, 0.3636], ["O", "8f", 0.1627, 0.1731, 0.8709]], "relaxed_in": "r²SCAN+U (U = 2.4 eV on Ni and 1 eV on Np)", "starting_structure": "a calculated one from the Alexandria database"}, "values": {"mean_charges_e": {"Mg": 1.78, "Ni": 1.45, "Np": 2.94, "O": -1.03}, "mean_basin_volumes_Å3": {"Mg": 4.9, "Ni": 7.6, "Np": 13.0, "O": 12.8}}, "ground_state": {"method": "r²SCAN+U", "program": "our DFT code", "energy_above_hull_meV_per_atom": 151, "magnetic_order": "antiferromagnetic", "kind_of_order_is_decided_in_this_method": false}, "notes_on_the_results": {"notes": ["The remaining notes are on the crystal's structure and ground state.", "The crystal's relaxation began in space group P-31c with 18 atoms in the primitive cell, and didn't keep that symmetry.", "The magnetic order is undecided, since the lowest states are too close to rank with confidence.", "The gap depends on the order: in r²SCAN+U and on the same k-points, another state, with a net moment of 1.0 μB per formula unit, has a gap that is 0.21 eV narrower.", "Against the structure on which the magnetic orders were first compared, the lowest one's relaxation strains the crystal by up to 3.4% and shifts atoms by up to 0.09 Å.", "The ground state's band edges weren't searched for again with spin–orbit coupling, so its gap with that may be too wide."]}, "run_times": {"this_property": ["Our DFT code, r²SCAN+U single point with Bader charges (36 atoms, 112 k-points, spin-polarised): 3.1 min on 16 vCPUs (Intel Xeon)."]}}